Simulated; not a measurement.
{"reaction": "ZnMe(tBu) → ZnHMe + Me2C=CH2", "what": "β-Hydride elimination from tBu in (tert-butyl)(methyl)zinc, in the gas", "ligands": {"Me": "methyl", "tBu": "tert-butyl"}, "about": "Each species is calculated as one uncharged molecule in vacuum, in its lowest form found, whatever its form in a real solid, liquid or vapour. Molecules are chosen to fill series, and some have never been made.", "series": ["β-Hydride elimination from X in ZnMeX, in the gas", "β-Hydride elimination from tBu in Zn(tBu)Z, in the gas"], "method": {"program": "The DFT code, in Gaussian basis sets, with all electrons and scalar relativity (X2C).", "structures": "Shapes, conformers and spins were searched with the learned potential OrbMol-v2. The lowest few of each spin were then relaxed in PBE0-D3(BJ), which also gave the harmonic vibrations. That used x2c-TZVPPall on C and H, and the energies' basis on other atoms.", "energies": "Single points on those structures, each with a search for lower electronic states, in x2c-TZVPPall (quadruple zeta from K on) with added diffuse functions, and with no counterpoise correction. Open shells are unrestricted, and so is a singlet where that lowers it. Each species has the spin that is lowest in ωB97M-V, which is the main method. ωB97M(2) is a double hybrid.", "CCSD(T)": "On restricted Hartree–Fock orbitals, in x2c-TZVPPall, plus MP2's change on going to x2c-QZVPPall with added diffuse functions. Hf to Hg instead have cc-pwCVTZ-PP and cc-pwCVQZ-PP, with core potentials. The valence is correlated, with any shells just under it, and the rest is frozen. It isn't extrapolated to a complete basis.", "thermal_terms": "An ideal gas at 1 bar, of rigid rotors with PBE0-D3(BJ)'s unscaled harmonic vibrations. The entropy of modes under about 100 cm⁻¹ is damped by Grimme's formula. Only one conformer counts, so entropies and free energies of floppy molecules are rough. All the methods share these terms, and the spin–orbit shift.", "charges_and_bond_orders": "Intrinsic charges and spin populations come from the DFT code's own form of intrinsic atomic orbitals, and bond orders are Wiberg–Mayer indices in similar orbitals.", "spin_orbit_coupling": "Only degenerate radicals' first-order lowering is counted, from their PBE0 orbitals, or for a free atom from the DFT code's built-in PBE atom."}, "check_against_measurements": "This kind of step is unchecked, as the check had no such case. On 16 measured enthalpies of reductive elimination (of H2, CH4, SiH4 or a halogen, mostly from groups 13 and 14), ωB97M-V is off by a mean of 11 kJ/mol (3.7%), and passes the marks that were set beforehand.", "check_of_the_search": "Of 139 random reactions that were searched again, with 2.5 times the effort and other random starts, 0 of 263 species and 2 of 32 saddles came out over 4 kJ/mol lower. The largest fall in a barrier was 41 kJ/mol (13%). The reaction enthalpies moved by a mean of 0.1 kJ/mol (0.04%). That leaves out 1 whose repeat hadn't ended.", "products_less_reactants": {"enthalpy_at_298_K_kJ_per_mol": {"ωB97M-V": 65.6, "PBE0-D3(BJ)": 77.2, "r²SCAN-D4": 71.0, "ωB97M(2)": 73.5, "CCSD(T)": 79.2}, "agreement": "The 5 values agree on its sign. They span 14 kJ/mol, or 21% of ωB97M-V's.", "its_parts_kJ_per_mol": {"ωB97M-V electronic energy": 81.0, "spin–orbit shift": 0.0, "PBE0-D3(BJ) zero-point energy": -15.8, "heating to 298 K": 0.5}, "PBE0-D3(BJ)_entropy_at_298_K_J_per_mol_K": 153, "ωB97M-V_Gibbs_energy_at_1_bar_kJ_per_mol": {"298 K": 20, "500 K": -13, "700 K": -46}, "D3(BJ)_dispersion's_part_of_PBE0's_value_kJ_per_mol": 10.6}, "barrier": {"path": "One step, in the reactant's spin, in which a hydrogen moves from the ligand's β carbon to the centre, through a four-membered ring. No other mechanism was searched, and one may be faster.", "search": "It's the lowest found in 16 tries with the learned potential OrbMol-v2, refined in PBE0-D3(BJ). Only the potential's own saddle, which lies close by, was followed downhill to both sides.", "check_against_measurements": "This reaction counts as unchecked, as the check had too few cases like it. A check on 9 measured activation energies (of β-hydride elimination from alkyls of B, Al and Ga, and of the decay of SiH4, Si2H6 and GeH4) missed its marks, as only 5 gave a saddle in PBE0. With ωB97M-V added for such saddles, 9 of the same cases give one, and ωB97M-V is off by a mean of 10 kJ/mol (6.3%), and most on Si2H6, whose saddle lies under its products. Its changes between like molecules are 83% off, and too few are clear for a verdict.", "from_the_separate_reactants_to_the_saddle_without_tunnelling": {"enthalpy_at_298_K_kJ_per_mol": {"ωB97M-V": 195.9, "PBE0-D3(BJ)": 189.0, "r²SCAN-D4": 177.9, "ωB97M(2)": 198.4, "CCSD(T)": 195.8}, "agreement": "The 5 values agree on its sign. They span 21 kJ/mol, or 11% of ωB97M-V's.", "its_parts_kJ_per_mol": {"ωB97M-V electronic energy": 210.0, "spin–orbit shift": 0.0, "PBE0-D3(BJ) zero-point energy": -13.9, "heating to 298 K": -0.3}, "PBE0-D3(BJ)_entropy_at_298_K_J_per_mol_K": 10, "ωB97M-V_Gibbs_energy_at_1_bar_kJ_per_mol": {"298 K": 193, "500 K": 191, "700 K": 189}, "D3(BJ)_dispersion's_part_of_PBE0's_value_kJ_per_mol": -0.5}, "saddle_in_PBE0-D3(BJ)": {"imaginary_wavenumber_cm⁻¹": 875, "breaking": [{"bond": "C–H", "length_Å": 1.625, "order": 0.46}, {"bond": "Zn–C", "length_Å": 2.094, "order": 0.18}], "forming": [{"bond": "Zn–H", "length_Å": 1.674, "order": 0.14}], "moving_hydrogen's_intrinsic_charge_e": -0.36, "centre's_intrinsic_charge_e": 1.34, "atoms_Å": "Zn 0.000 0.000 0.000; C 0.701 -0.291 1.772; H 1.648 -0.830 1.731; H -0.009 -0.898 2.339; H 0.846 0.649 2.304; C -0.779 0.274 -1.982; C -0.027 -0.932 -1.875; C 1.339 -0.979 -2.513; C -0.779 -2.240 -1.858; H -0.357 1.116 -2.523; H -0.935 1.217 -0.668; H -1.860 0.221 -2.058; H 1.852 -0.015 -2.465; H 1.274 -1.256 -3.575; H 1.988 -1.716 -2.032; H -0.215 -3.028 -1.352; H -1.744 -2.156 -1.350; H -0.982 -2.598 -2.878"}}, "rates": {"method": "Transition-state theory for this one path, with no tunnelling or recrossing. It's capped where the step or its reverse would outrun the collisions of hard spheres 5 Å across. It's the forward rate alone, in the high-pressure limit, so a small molecule at a reactor's pressure can be far slower, and a surface far faster. The rates aren't checked against measurements, and an error of 10 kJ/mol changes one 8-fold at 300 °C. The methods share their entropies, whose error can be tenfold too, and isn't in the spread.", "200 °C": {"log10_of_the_rate_per_s": {"ωB97M-V": -8.1, "PBE0-D3(BJ)": -7.4, "r²SCAN-D4": -6.1, "ωB97M(2)": -8.4, "CCSD(T)": -8.1}, "spread_across_methods_in_powers_of_ten": 2.3, "in_ωB97M-V": {"set_by": "the saddle", "ΔH_kJ_per_mol": 195, "log10_of_the_prefactor_of_exp(−ΔH/RT)_per_s": 13.5}}, "300 °C": {"log10_of_the_rate_per_s": {"ωB97M-V": -4.3, "PBE0-D3(BJ)": -3.6, "r²SCAN-D4": -2.6, "ωB97M(2)": -4.5, "CCSD(T)": -4.3}, "spread_across_methods_in_powers_of_ten": 1.9, "in_ωB97M-V": {"set_by": "the saddle", "ΔH_kJ_per_mol": 195, "log10_of_the_prefactor_of_exp(−ΔH/RT)_per_s": 13.5}}, "400 °C": {"log10_of_the_rate_per_s": {"ωB97M-V": -1.5, "PBE0-D3(BJ)": -1.0, "r²SCAN-D4": -0.1, "ωB97M(2)": -1.7, "CCSD(T)": -1.5}, "spread_across_methods_in_powers_of_ten": 1.6, "in_ωB97M-V": {"set_by": "the saddle", "ΔH_kJ_per_mol": 195, "log10_of_the_prefactor_of_exp(−ΔH/RT)_per_s": 13.6}}}, "species": [{"species": "ZnMe(tBu)", "name": "(tert-butyl)(methyl)zinc", "formula": "C5H12Zn", "spin": "singlet", "starts_relaxed": {"by the learned potential": 24, "by DFT, until clearly higher": 1}, "in_PBE0-D3(BJ)": {"bonds_to_the_centre": [{"ligand": "Me", "count": 1, "distances_Å": {"Zn–C": 1.93}, "bond_order": 0.55, "relaxed_force_constant_N_per_m": 224, "ligand's_intrinsic_charge_e": -0.58}, {"ligand": "tBu", "count": 1, "distances_Å": {"Zn–C": 1.963}, "bond_order": 0.5, "relaxed_force_constant_N_per_m": 202, "ligand's_intrinsic_charge_e": -0.56}], "angles_degrees": {"C–Zn–C": [180]}, "centre's_charge_e": {"intrinsic": 1.14, "Bader": 0.8}, "dipole_moment_D": 0.16, "highest_filled_level_eV": -6.39, "orbital_gap_eV": 6.04, "zero_point_energy_kJ_per_mol": 407.9, "entropy_at_298_K_J_per_mol_K": 390, "strongest_harmonic_infrared_bands_[cm⁻¹,km/mol]": [[588, 37], [667, 41], [2984, 209], [3065, 89], [3098, 89]], "atoms_Å": "Zn 0.000 0.000 0.000; C 0.470 0.287 1.850; H 1.554 0.336 1.978; H 0.096 -0.523 2.481; H 0.047 1.223 2.223; C -1.283 0.892 -2.406; C -0.476 -0.292 -1.882; C 0.791 -0.440 -2.721; C -1.311 -1.562 -2.016; H -0.724 1.830 -2.356; H -2.218 1.033 -1.856; H -1.552 0.732 -3.461; H 1.421 0.453 -2.682; H 0.530 -0.605 -3.777; H 1.401 -1.291 -2.405; H -0.773 -2.452 -1.677; H -2.247 -1.506 -1.453; H -1.580 -1.731 -3.070"}}, {"species": "ZnHMe", "name": "hydrido(methyl)zinc", "formula": "CH4Zn", "spin": "singlet", "starts_relaxed": {"by the learned potential": 24, "by DFT, until clearly higher": 3}, "in_PBE0-D3(BJ)": {"bonds_to_the_centre": [{"ligand": "H", "count": 1, "distances_Å": {"Zn–H": 1.526}, "bond_order": 0.55, "relaxed_force_constant_N_per_m": 220, "ligand's_intrinsic_charge_e": -0.51}, {"ligand": "Me", "count": 1, "distances_Å": {"Zn–C": 1.926}, "bond_order": 0.51, "relaxed_force_constant_N_per_m": 231, "ligand's_intrinsic_charge_e": -0.58}], "angles_degrees": {"C–Zn–H": [180]}, "centre's_charge_e": {"intrinsic": 1.1, "Bader": 0.77}, "dipole_moment_D": 0.49, "highest_filled_level_eV": -7.56, "orbital_gap_eV": 7.21, "zero_point_energy_kJ_per_mol": 108.8, "entropy_at_298_K_J_per_mol_K": 253, "strongest_harmonic_infrared_bands_[cm⁻¹,km/mol]": [[438, 75], [574, 15], [706, 131], [1940, 223], [3123, 22]], "atoms_Å": "Zn 0.000 0.000 0.000; H -0.489 -0.570 1.329; C 0.618 0.719 -1.676; H -0.087 0.501 -2.482; H 1.585 0.294 -1.955; H 0.734 1.804 -1.620"}}, {"species": "Me2C=CH2", "name": "isobutene", "formula": "C4H8", "smiles": "C=C(C)C", "spin": "singlet"}], "run_times": ["search over shapes, conformers and spins, with the learned potential OrbMol-v2, 3 runs (6 to 18 atoms): 18 to 61 s each on 4 vCPUs (AMD EPYC, Intel Xeon).", "PBE0-D3(BJ) relaxations and vibrations, in the DFT code (18 atoms): 120 s on 8 vCPUs (AMD EPYC).", "single points in four functionals, with PBE0's charges and bond orders, in the DFT code, 2 runs (18 atoms): 94 to 106 s each on 8 vCPUs (AMD EPYC).", "PBE0-D3(BJ) relaxations and vibrations, in the DFT code, 2 runs (6 to 12 atoms): 16 to 71 s each on 4 vCPUs (AMD EPYC).", "single points in four functionals, with PBE0's charges and bond orders, in the DFT code, 2 runs (6 to 12 atoms): 38 to 53 s each on 4 vCPUs (AMD EPYC).", "CCSD(T) in a triple-zeta basis, and MP2 in a quadruple-zeta one, in the DFT code, 2 runs (18 atoms): 271 to 333 s each on 16 vCPUs (AMD EPYC).", "CCSD(T) in a triple-zeta basis, and MP2 in a quadruple-zeta one, in the DFT code, 2 runs (6 to 12 atoms): 12 to 16 s each on 8 vCPUs (AMD EPYC).", "search for the saddle point, with the learned potential OrbMol-v2 (18 atoms): 265 s on 4 vCPUs (AMD EPYC).", "PBE0-D3(BJ) saddle search and vibrations, in the DFT code (18 atoms): 112 s on 8 vCPUs (AMD EPYC)."]}